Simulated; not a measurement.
{"formula": "LaZnGa", "space_group": "P6_3mc", "property": "relaxed structure and formation energy", "method": {"name": "r²SCAN", "program": "dft", "known_error": "On alloys and other crystals with few anions or none in our tests, it missed measured formation enthalpies by 0.05 eV per atom and volumes by 1.5% on average. Its competing phases and elements may have used any of our builds. Put on one zero, their energies agreed within 0.13 meV per atom in nine of ten, but about one magnetic run in fifty ended in another state."}, "notes": ["A learned potential took the relaxation's first steps, and DFT finished it. No distortion of lower symmetry was looked for, except any that an order of spins or orbitals brings, so the crystal may be unstable against one.", "The hull is built from a list of measured and predicted phases of these elements, in the same method. Most of those were relaxed by a learned potential and then loosely by DFT, which in a few left the potential's cell as it was.", "The states at the Fermi level are averaged over about 0.1 eV.", "The formation energy is relative to double hcp La, hcp Zn and α-Ga."], "structure": {"cell": {"a": 4.539, "c": 7.787}, "sites": [["La", "2a", 0, 0, 0], ["Zn", "2b", "1/3", "2/3", 0.2212], ["Ga", "2b", "1/3", "2/3", 0.7821]], "relaxed_in": "r²SCAN", "before_relaxation": {"source": "a calculated one from the Open Quantum Materials Database", "space_group": "P6_3mc", "cell": {"a": 4.578, "c": 7.66}, "sites": [["La", "2a", 0, 0, 0], ["Zn", "2b", "1/3", "2/3", 0.2176], ["Ga", "2b", "1/3", "2/3", 0.7834]]}}, "values": {"formation_energy_eV_per_atom": -0.627, "energy_above_hull_meV_per_atom": 0, "cohesive_energy_eV_per_atom": 3.37, "band_gap_eV": 0.0, "states_at_fermi_level_per_eV_per_atom": 0.09, "unenhanced_sommerfeld_coefficient_mJ_per_K2_per_mol_of_atoms": 0.21, "density_g_per_cm3": 6.55, "volume_Å3_per_atom": 23.16, "magnetic_order": "none", "dimensions_of_bonding": 3, "is_polar": true, "nearest_neighbours_Å": {"Zn–Ga": 2.66, "La–Ga": 3.12}, "neighbours": {"La": "6 Ga (3 at 3.12 and 3 at 3.42 Å), 6 Zn (3 at 3.14 and 3 at 3.40 Å) and 2 La at 3.89 Å", "Zn": "3 Ga at 2.66 Å and 6 La (3 at 3.14 and 3 at 3.40 Å)", "Ga": "3 Zn at 2.66 Å and 6 La (3 at 3.12 and 3 at 3.42 Å)"}, "lowest_mixture_of_other_formulas": [{"formula": "LaGa2", "space_group": "P6/mmm", "share_of_atoms": 0.5, "formation_energy_eV_per_atom": -0.819, "structure_is_from": "the Materials Project"}, {"formula": "LaZn2", "space_group": "Imma", "share_of_atoms": 0.5, "formation_energy_eV_per_atom": -0.4, "structure_is_from": "the Materials Project"}], "energy_above_that_mixture_meV_per_atom": -17}, "notes_on_the_results": {"notes": ["Another structure of this formula, one built by analogy with a form of LaZnAl, in space group C2/m, lies 15 meV per atom above the crystal.", "The relaxed crystal is itself among the listed phases, one built by analogy with a form of ErZnGa.", "No lower state came from starting with parallel spins.", "It has no gap, as the valence and conduction bands overlap, by at least 0.51 eV."]}, "run_times": {"relaxation_and_ground_state": ["The learned potential PET-MAD, first guess at the structure, which DFT may not use (6 atoms): 10 s on 4 vCPUs (AMD EPYC).", "r²SCAN single point, 5 runs (6 atoms): from 10 s (320 k-points, light settings) to 21 s (75 k-points, spin-polarised) on 4 vCPUs (Intel Xeon), summing to 86 s.", "r²SCAN relaxation (6 atoms, 320 k-points, 8 steps): 26 s on 4 vCPUs (Intel Xeon).", "r²SCAN single point with band energies, 3 runs (6 atoms, 405 k-points): from 10 s (bands at 16 k-points) to 19 s (bands at 155 k-points) on 4 vCPUs (Intel Xeon), summing to 39 s.", "r²SCAN single point with band energies (6 atoms, 405 k-points, bands at 417 k-points): 24 s on 16 vCPUs (Intel Xeon).", "Together these used 17 vCPU-minutes."]}}